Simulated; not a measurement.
{"formula": "MgZn4S5", "space_group": "P3m1", "property": "doping limits", "method": {"name": "r²SCAN supercells of the charged native defects, at one k-point, corrected for their size, and set against HSE06's band edges", "program": "VASP 6.6.1, with our DFT code for the band edges and the permittivity, and pydefect 0.10.1 for the correction", "known_error": "Where two crystals' limits differed by 0.75 eV or more, the one with the lower value had reached the higher measured carrier density in 26 of 26 p-type pairs, mostly against three oxides, and 36 of 47 n-type ones, and in wide gaps the limits can be too hopeful by 0.7 eV or more."}, "notes": ["The limits are from vacancies of Mg, Zn and S; interstitial Mg, Zn and S; the antisites S on Mg, S on Zn, Mg on S and Zn on S. Of the sites of Zn and S, only three each were calculated. Net charges are in brackets, with any spin. With its electrons paired, each is taken at its usual charges, or, if it has none, at growing charges of both signs, up to one that is too great for it, and beyond 4 only as far as its ions' full charges lead. Unpaired electrons are tried where one of those states has a level for them. A listed state needn't be the defect's stable one anywhere in the gap, and at a high charge may include carriers that the host traps beside it. The supercell has 180 atoms, and its images lie 11.5 Å apart. There, at one mean-value k-point, away from Γ, VASP relaxed 110 defect structures with PBEsol, and then, with r²SCAN, each defect's best at each charge that it held. A relaxation stops, often at its first step in the second functional, once it is predicted to gain under 4 meV more in the first or 8 meV in the second, and that gain is counted. One that runs out of steps may have up to 50 meV left. The size correction (after Kumagai and Oba) uses a static permittivity of 8.0 to 8.2 by axis.", "A limit is the Fermi level at which the first of these native defects costs nothing, and says nothing of whether a dopant dissolves or is shallow.", "The remaining notes are on the crystal's structure and ground state.", "The gap in r²SCAN is typically 20 to 30% too narrow, by our tests."], "caution": "Some of these results are doubtful; see the notes after them.", "values": {"host_band_gap_eV": 3.45, "p_type_limit_above_valence_band_eV": -0.14, "n_type_limit_below_conduction_band_eV": null, "growth_for_these_limits": "the best for each doping"}, "structure": {"cell": {"a": 3.844, "c": 31.549}, "sites": [["Mg", "1a", 0, 0, 0], ["Mg", "1a", 0, 0, 0.2048], ["Zn", "1a", 0, 0, 0.4055], ["Zn", "1a", 0, 0, 0.6023], ["Zn", "1a", 0, 0, 0.7991], ["Zn", "1b", "1/3", "2/3", 0.1022], ["Zn", "1b", "1/3", "2/3", 0.3071], ["Zn", "1b", "1/3", "2/3", 0.5039], ["Zn", "1b", "1/3", "2/3", 0.7007], ["Zn", "1b", "1/3", "2/3", 0.8974], ["S", "1a", 0, 0, 0.1269], ["S", "1a", 0, 0, 0.3313], ["S", "1a", 0, 0, 0.5281], ["S", "1a", 0, 0, 0.725], ["S", "1a", 0, 0, 0.9221], ["S", "1b", "1/3", "2/3", 0.0283], ["S", "1b", "1/3", "2/3", 0.2331], ["S", "1b", "1/3", "2/3", 0.4297], ["S", "1b", "1/3", "2/3", 0.6266], ["S", "1b", "1/3", "2/3", 0.8233]], "relaxed_in": "r²SCAN", "starting_structure": "a calculated one from the Alexandria database"}, "ground_state": {"method": "r²SCAN", "program": "our DFT code", "energy_above_hull_meV_per_atom": 18, "magnetic_order": "none"}, "notes_on_the_results": {"notes": ["Aligned by the mean electrostatic potential, HSE06's valence-band top lies 0.46 eV below r²SCAN's, and its conduction-band bottom 0.18 eV above r²SCAN's, whose gap is 2.81 eV with the supercell's settings. The chemical potentials are bounded by the crystal's competing phases, calculated in our DFT code with r²SCAN at 0 K. Any lower form of its own formula is ignored. These energies put the crystal 18 meV per atom above its competing phases of other formulas, which is within the functional's error, so it is taken as level with them, which narrows the chemical potentials' range or fixes them.", "p-type limit: −0.14 eV, counted from the valence-band top into the gap, and so inside the band. Only with the Fermi level there would interstitial Mg (2+) cost nothing. In a gap this wide, the error in that edge leaves it open whether p-type doping is hindered. This is with chemical potentials, counted from the elements at 0 K, of −3.35 eV for Mg, −1.96 eV for Zn and 0.00 eV for S, in equilibrium with elemental S, solid MgS from the Materials Project and solid ZnS from the Materials Project.", "In that growth, with the Fermi level at the valence-band top, the formation energies, in the order in which the donors would pin it, are 0.28 eV for interstitial Mg (2+), 0.55 eV for the S vacancy (2+), 0.76 eV for interstitial Zn (2+), 1.00 eV for S on Zn (2+), 1.13 eV for S on Mg (2+), 3.13 eV for Mg on S (4+), 3.73 eV for Mg on S (3+, spin 1/2), 1.38 eV for S on Zn (+, spin 1/2), 1.42 eV for S on Mg (+, spin 1/2), 3.14 eV for Zn on S (2+), 4.31 eV for Mg on S (2+), 2.77 eV for interstitial Zn (+, spin 1/2), 2.80 eV for the S vacancy (+, spin 1/2), 3.73 eV for interstitial Mg (+, spin 1/2), 4.92 eV for Zn on S (+, spin 1/2) and 6.69 eV for Mg on S (+, spin 1/2). Interstitial Mg (2+) has 6 S at 2.49 to 2.78 Å and 3 Zn at 2.71 Å.", "n-type limit: not settled, since a calculation gave no energy for interstitial S (2−), which might pin first. The structures that did settle put it at 0.15 eV or more, counted from the conduction-band bottom into the gap. With the Fermi level at that value, the Zn vacancy (2−) and the Mg vacancy (2−) cost nothing. This is with chemical potentials, counted from the elements at 0 K, of −1.39 eV for Mg, 0.00 eV for Zn and −1.96 eV for S, in equilibrium with elemental Zn, solid MgS from the Materials Project and solid ZnS from the Materials Project.", "In that growth, with the Fermi level at the conduction-band bottom, the formation energies, in the order in which the acceptors would pin it, are −0.30 eV for the Zn vacancy (2−), −0.29 eV for the Mg vacancy (2−), 1.30 eV for the S vacancy (2−), 2.46 eV for Zn on S (2−), 2.87 eV for S on Mg (2−), 1.71 eV for the S vacancy (−, spin 1/2), 1.88 eV for the Zn vacancy (−, spin 1/2), 1.88 eV for the Mg vacancy (−, spin 1/2), 3.92 eV for Mg on S (2−), 2.47 eV for Zn on S (−, spin 1/2), 4.14 eV for Mg on S (−, spin 1/2) and 4.49 eV for S on Mg (−, spin 1/2). For a lower form of Mg on S (2−) there is only a rough estimate from PBEsol, by which it would pin the Fermi level later. Around the Zn vacancy (2−), its 4 nearest S (at first 2.35 Å away) move about 0.05 Å inwards.", "HSE06 often falls short in a gap this wide. DD-RSH-CAM, a hybrid whose exact exchange follows the crystal's screening in r²SCAN, puts the band edges 4.3 eV apart, by our DFT code and without spin–orbit coupling. With its edges in place of HSE06's, the same defects would give a p-type limit of 0.37 eV. In our tests on four oxides and nitrides, published n-type limits lay within about 0.2 eV of DD-RSH-CAM's, and three p-type ones between the two hybrids'.", "S on Mg (4+), S on Mg (3+), S on Zn (4+), S on Zn (3+), Zn on S (4+) and Zn on S (3+) are left out, since each doesn't hold that charge here, and takes electrons from the valence band or from distant atoms. S on Mg (4−), S on Mg (3−), Mg on S (4−), Mg on S (3−), Zn on S (4−) and Zn on S (3−) are left out, since each doesn't hold that charge here, and gives electrons to the conduction band or to distant atoms. Whether a defect holds a charge was tested only in PBEsol or r²SCAN, so a state that is left out might be held with the Fermi level between r²SCAN's band edge and HSE06's. The p-type limit lies beyond r²SCAN's own band edge, so such a state could pin the Fermi level sooner. One of the runs for S on Mg (2+) gave no usable energy, so a cheaper form may have been missed. A hole or an electron in a wide orbital that is made of a band's own states is taken to move with that band's edge from r²SCAN to HSE06. The formation energies above include that change, which is 0.18 eV for interstitial Mg (+, spin 1/2)."]}, "run_times": {"this_property": ["Our DFT code, r²SCAN single point (20 atoms, 36 k-points): 17 s on 4 vCPUs (AMD EPYC).", "Our DFT code, HSE06 single point (20 atoms, 36 k-points): 94 s on 16 vCPUs (AMD EPYC).", "Our DFT code, r²SCAN single point with band energies (20 atoms, 64 k-points, bands at 4 k-points): 37 s on 4 vCPUs (AMD EPYC).", "Our DFT code, r²SCAN DFPT Γ-point phonons, permittivity and Born charges with their ground state (20 atoms, 49 k-points, further k-points of its own for the field's response): 2.1 min on 16 vCPUs (AMD EPYC).", "pydefect, finite-size charge corrections, 136 runs: 2 to 6 s each on 4 vCPUs (AMD EPYC), summing to 8.0 min.", "Our DFT code, r²SCAN DFPT permittivity and Born charges with their ground state (20 atoms, 49 k-points, further k-points of its own for the field's response): 2.1 min on 16 vCPUs (Intel Xeon).", "Our DFT code, RPA@r²SCAN dielectric matrix at one q-point with its ground state (20 atoms, 4 k-points, 1,685 empty bands, 150 eV screening cutoff): 40 s on 16 vCPUs (AMD EPYC).", "Our DFT code, DD-RSH-CAM single point (20 atoms, 36 k-points): 1.8 min on 16 vCPUs (AMD EPYC).", "Its runs, timed or not, include those on the perfect crystal, and any on an element, but not those behind its hull of competing phases."]}}